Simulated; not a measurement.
{"formula": "Na2Nb2MoS6", "space_group": "R32", "property": "Bader charges", "method": {"name": "r²SCAN, with Bader's analysis of the density", "program": "our DFT code", "known_error": "In our tests on over 100 crystals, our DFT code's and VASP's mean charges of an element differed by 0.01 e in the median, and by about 0.3 e at most, in perchlorates, where our DFT code's match a calculation with all the electrons."}, "notes": ["A Bader charge is not an oxidation state: in a salt it's usually smaller, and in an alloy it also counts how the atoms share the space.", "Our own script averages the atoms' charges, and gives any maximum of the density on a bond between two like atoms of a non-metal or metalloid to those atoms.", "The remaining notes are on the crystal's structure and ground state.", "The gap in r²SCAN is typically 20 to 30% too narrow, by our tests."], "structure": {"cell": {"a": 5.768, "c": 21.854}, "sites": [["Na", "6c", 0, 0, 0.1675], ["Nb", "6c", 0, 0, 0.3335], ["Mo", "3a", 0, 0, 0], ["S", "18f", 0.0012, 0.3291, 0.0709]], "relaxed_in": "r²SCAN", "starting_structure": "a calculated one, made by putting other elements into a structure from the Materials Project or the Crystallography Open Database and relaxing it with the learned potential PET-OMat"}, "values": {"mean_charges_e": {"Na": 0.86, "Nb": 1.64, "Mo": 1.17, "S": -1.03}, "mean_basin_volumes_Å3": {"Na": 9.6, "Nb": 12.8, "Mo": 13.8, "S": 25.1}}, "ground_state": {"method": "r²SCAN", "program": "our DFT code", "energy_above_hull_meV_per_atom": 0, "magnetic_order": "none"}, "run_times": {"this_property": ["Our DFT code, r²SCAN single point with Bader charges (11 atoms, 196 k-points): 27 s on 4 vCPUs (Intel Xeon)."]}}